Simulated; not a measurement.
{"formula": "Ba3Si4P6", "space_group": "P2_1/m", "property": "point defect", "of": {"defect": "As on P's site", "site": ["P", "2e", 0.1036, 0.25, 0.413]}, "method": {"name": "r²SCAN supercell at one k-point, searched from several starting structures in PBEsol, corrected for its size, and set against HSE06's band edges", "program": "VASP 6.6.1, with our DFT code for the band edges and the permittivity, and pydefect 0.10.1 for the correction", "known_error": "This sort of defect wasn't checked systematically, but donors' levels deeper than 0.1 eV were 0.4 eV from measured ones on average, and anion vacancies' 0.6 eV; formation energies were 0.5 eV off for Schottky and Frenkel pairs, nearly all in halides, and a like calculation of neutral oxygen vacancies was 0.8 eV off."}, "caution": "Some of these results are doubtful; see the notes after them.", "values": {"host_band_gap_eV": 1.08, "stable_charges": [0], "transition_levels": [], "formation_energy_with_fermi_level_at_valence_band_top_eV": {"+2": 0.83, "+1": 0.36, "0": 0.0}, "formation_energy_with_fermi_level_in_mid_gap_eV": 0.0, "growth_for_these_energies": {"favours_the_defect": "most", "chemical_potentials_from_elements_at_0_K_eV": {"As": -0.24, "P": -0.38}, "in_equilibrium_with": ["solid Ba₃Si₄As₆ (structure by analogy)"]}}, "structure": {"cell": {"a": 7.548, "b": 7.334, "c": 11.597, "beta": 99.36}, "sites": [["Ba", "2e", 0.0016, 0.25, 0.0062], ["Ba", "2e", 0.4124, 0.25, 0.6481], ["Ba", "2e", 0.9083, 0.25, 0.6371], ["Si", "2e", 0.3228, 0.25, 0.2974], ["Si", "2e", 0.8261, 0.25, 0.2974], ["Si", "4f", 0.4773, 0.5785, 0.9097], ["P", "2e", 0.1036, 0.25, 0.413], ["P", "2e", 0.6031, 0.25, 0.4133], ["P", "4f", 0.2024, 0.5022, 0.8178], ["P", "4f", 0.2936, 0.0023, 0.1822]], "relaxed_in": "r²SCAN", "starting_structure": "a measured one from the Crystallography Open Database"}, "ground_state": {"method": "r²SCAN", "program": "our DFT code", "energy_above_hull_meV_per_atom": 0, "magnetic_order": "none"}, "notes_on_the_results": {"notes": ["Charges from +2 to −2 were calculated, in a supercell of 52 atoms whose images lie 10.5 Å apart. There, at one mean-value k-point, away from Γ, VASP relaxed 17 defect structures with PBEsol, and then, with r²SCAN, the best at each charge that the defect held. A relaxation stops, often at its first step in the second functional, once it is predicted to gain under 4 meV more in the first or 8 meV in the second, and that gain is counted. One that runs out of steps may have up to 50 meV left. The size correction (after Kumagai and Oba) uses a static permittivity of 15 to 92 by axis. Of three sites it is on the one that is lowest at a charge of 0, by 0.12 and 0.15 eV in PBEsol. Its other charges were started only there, and on another site its levels may differ. Of the four sites that P has, only three were calculated.", "Aligned by the mean electrostatic potential, HSE06's valence-band top lies 0.29 eV below r²SCAN's, and its conduction-band bottom 0.14 eV above r²SCAN's, whose gap is 0.65 eV with the supercell's settings. Unless it is said below, a deep level stays put while those edges move, so its depth changes by that edge's shift.", "The defect is neutral at every Fermi level, with no level in the gap. No positive state was found to be stable in the gap (though the crossing (+1/0) lies only 0.36 eV inside the valence band).", "At a charge of 0, it has 2 Si at 2.39 Å, where P had 2 Si at 2.29 Å.", "At a charge of +2 and +1, where it isn't stable, the last carriers may be the band's own, which only so small a cell holds near the defect. An electron that might trap itself beside it wasn't sought. Only the nearest neighbours are listed, so longer bonds may be left out.", "The remaining notes are on the crystal's structure and ground state.", "At its size, the gap in r²SCAN is typically 20 to 40% too narrow, by our tests, and can be under half the real one."]}, "run_times": {"this_property": ["Our DFT code, r²SCAN single point (26 atoms, 18 k-points): 10 s on 4 vCPUs (Intel Xeon 6975P-C).", "Our DFT code, HSE06 single point with band energies (26 atoms, 24 k-points, bands at 1 k-point): 2.7 min on 32 vCPUs (Intel Xeon).", "Our DFT code, r²SCAN single point with band energies (26 atoms, 32 k-points, bands at 4 k-points): 23 s on 4 vCPUs (Intel Xeon Platinum 8488C).", "Our DFT code, r²SCAN DFPT Γ-point phonons, permittivity and Born charges with their ground state (26 atoms, 60 k-points, further k-points of its own for the field's response): 5.7 min on 16 vCPUs (AMD EPYC).", "Our DFT code, r²SCAN DFPT Γ-point phonons with their ground state (26 atoms, 224 k-points): 13 s on one H100 GPU.", "pydefect, finite-size charge corrections, 18 runs: 2 to 5 s each on 4 vCPUs (AMD EPYC), summing to 57 s.", "Its runs, timed or not, include those on the perfect crystal, and any on an element, but not those behind its hull of competing phases."]}}